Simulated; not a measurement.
{"material": "amorphous In₆₈Sn₂₃Si₉ oxide", "family": "amorphous oxide semiconductors", "design": {"base": "In", "second": "Sn", "second_percent": 23, "third": "Si", "third_percent": 9, "fourth": null, "fourth_percent": 0}, "nominal_atomic_percent": {"In": 25.56, "O": 62.41, "Si": 3.38, "Sn": 8.65}, "method": "One cell of this glass, which learned potentials quenched from the melt and DFT then relaxed. One cell's values scatter about the glass's. Springs kept the hot anions from pairing. So fast a quench leaves more disorder than a real glass has, and the composition may really crystallise or unmix. VASP then calculated the cells in r²SCAN+rVV10 at one k-point, without spin. A cell counts as relaxed if no force is over 0.15 eV/Å. A learned potential proposes how the ions follow a strain or a field, and directions in which it slides are pinned. That can leave one cell's modulus a fifth too high. The moduli are Voigt's averages, an upper bound. Neighbours are counted within 1.32 times the cation's usual distance to its three nearest anions, and their means are over the cations. The mean bond length averages each kind of bond's median. The formation energy is from the elements' crystals and molecules, whose runs had their own cutoff and k-meshes, with no correction. The electrons' responses are plain r²SCAN's. ε∞ is from our DFT code, by perturbation theory on a 3×3×3 mesh, with the cells as VASP had relaxed them. The ions' part of κ is VASP's, with Born charges from a finite field at one k-point. The spectrum is VASP's, of independent electrons on a 3×3×3 mesh, with the empty bands raised by HSE06's shift. Tauc's line is fitted where α is 30,000 to 200,000 per cm, and no gap is given where it ends well below the cells' lowest transitions. The index is at 633 nm, from our DFT code's ε∞, with that spectrum's dispersion.", "check_against_measurements": {"summary": "Against measurements on dense films and bulk glasses of oxides and oxynitrides, this method's mean error, and its root-mean-square error in a change, were: density 1% low and 5% (45 cases); Young's modulus 18% low and 21% (29 cases); index 1% high and 3% (34 cases); dielectric constant κ 3% low and 37% (76 cases); Tauc gap 13% low and 23% (31 cases, and 1 with no value). Over amorphous materials of all sorts, they were 1% high and 2% for 50 bond lengths, and 1% high and 13% for 53 coordination numbers. No formation energy or thermal conductivity was compared. Those cases had ε∞ from VASP's finite field at one k-point, so the index and κ with our DFT code's ε∞ haven't been compared with measurements.", "properties": {"density": {"bar": "met", "least_change_taken_as_resolved": "12%"}, "Young's modulus": {"bar": "missed, with an error in a change of 21% (23% among films), against a bar of 11% and 64% for predicting no change", "least_change_taken_as_resolved": "26%"}, "refractive index": {"bar": "missed, with an error in a change of 4.1% among films, against a bar of 3.5% and 19% for predicting no change", "least_change_taken_as_resolved": "7%"}, "dielectric constant κ": {"bar": "missed, with an error in a change of 37% (45% among films), against a bar of 15% and 90% for predicting no change", "least_change_taken_as_resolved": "57%"}, "mean bond length": {"bar": "missed, with an error in a change of 2.7% among films, against a bar of 2% and 22% for predicting no change", "least_change_taken_as_resolved": "4%"}, "mean coordination number": {"bar": "missed, with an error in a change of 13% (15% among films), against a bar of 10% and 69% for predicting no change", "least_change_taken_as_resolved": "17%"}}}, "atoms_in_the_cell": {"In": 26, "O": 65, "Si": 4, "Sn": 9}, "density_g_per_cm3": 6.508, "youngs_modulus_gpa": 129.516, "mean_coordination": 5.615, "mean_bond_length_angstrom": 2.108, "formation_energy_ev_per_atom": -1.915, "static_dielectric_constant": 15.16, "refractive_index": 2.111, "bulk_modulus_gpa": 130.71, "shear_modulus_gpa": 48.513, "electronic_dielectric_constant": 4.229, "hse06_gap_between_levels_at_gamma_ev": 2.353, "failures": [], "structure_from_the_learned_potential": {"cubic_cell_side_angstrom": 10.995, "positions_angstrom": {"In": [[6.212, 5.577, 2.298], [6.69, 3.643, 8.576], [5.319, 2.442, 3.624], [2.757, 3.505, 8.825], [4.649, 3.638, 0.446], [0.997, 10.867, 3.926], [3.417, 8.833, 4.071], [6.841, 8.335, 10.74], [6.665, 5.67, 5.509], [3.707, 1.136, 6.764], [9.382, 4.092, 6.537], [5.773, 0.519, 9.328], [0.168, 8.243, 0.071], [9.19, 10.589, 1.015], [1.016, 5.14, 10.863], [8.929, 7.63, 3.106], [7.739, 2.75, 0.786], [1.224, 3.102, 5.403], [1.812, 2.451, 1.799], [9.927, 4.706, 2.779], [0.738, 7.187, 5.084], [10.199, 2.425, 9.346], [8.909, 9.557, 5.599], [0.781, 6.008, 7.982], [0.365, 0.541, 7.255], [3.468, 8.088, 0.164]], "O": [[1.362, 8.882, 4.074], [1.861, 1.037, 5.875], [6.847, 7.576, 1.963], [8.972, 2.885, 2.456], [6.829, 1.707, 7.704], [2.597, 3.503, 10.964], [6.201, 3.417, 2.056], [6.19, 2.297, 10.409], [9.454, 0.516, 8.17], [10.321, 0.145, 5.377], [7.144, 10.532, 6.217], [3.014, 6.697, 4.206], [0.929, 1.256, 9.217], [7.218, 4.953, 0.409], [8.374, 6.952, 10.015], [9.166, 1.509, 10.944], [0.603, 4.051, 9.13], [5.159, 7.08, 10.607], [5.257, 4.606, 4.39], [1.888, 9.316, 10.715], [2.04, 10.212, 8.018], [2.07, 0.612, 0.909], [3.074, 10.914, 3.558], [1.307, 7.885, 7.062], [0.162, 6.72, 9.785], [6.709, 5.723, 8.34], [10.738, 2.66, 7.091], [3.888, 2.208, 2.051], [8.103, 9.506, 3.658], [0.753, 1.951, 3.589], [0.306, 6.21, 3.282], [4.157, 5.336, 1.738], [10.126, 0.197, 2.72], [4.328, 10.662, 10.723], [4.311, 9.05, 1.965], [3.158, 3.338, 6.65], [5.719, 0.42, 2.719], [1.385, 5.299, 6.05], [4.828, 4.304, 9.35], [9.659, 5.998, 7.311], [9.091, 8.949, 7.767], [4.924, 10.64, 7.598], [9.945, 9.8, 10.152], [7.162, 9.991, 0.975], [3.608, 8.845, 6.276], [1.932, 6.825, 0.98], [5.39, 1.546, 5.502], [7.256, 7.607, 6.071], [8.69, 4.107, 9.512], [2.583, 4.035, 3.967], [10.176, 3.636, 4.677], [3.617, 1.541, 8.876], [7.442, 10.193, 9.455], [9.832, 8.569, 1.532], [7.378, 4.017, 6.492], [2.741, 5.629, 8.802], [0.906, 4.265, 1.798], [4.721, 6.144, 6.62], [7.929, 1.734, 5.043], [8.022, 5.714, 3.598], [6.196, 8.16, 8.356], [5.446, 8.878, 4.517], [9.784, 5.313, 0.671], [9.791, 7.822, 5.007], [3.48, 8.108, 8.778]], "Si": [[8.964, 10.161, 8.905], [8.561, 5.393, 10.606], [2.604, 8.732, 7.568], [6.884, 1.176, 6.149]], "Sn": [[5.684, 9.049, 6.577], [4.726, 6.355, 8.701], [2.274, 5.636, 2.631], [3.933, 0.145, 1.749], [9.622, 1.707, 3.944], [2.404, 0.126, 9.914], [8.077, 7.149, 7.93], [3.486, 5.07, 5.49], [6.342, 9.464, 2.778]]}}, "structure_relaxed_by_dft": {"cubic_cell_side_angstrom": 10.993, "positions_angstrom": {"In": [[6.208, 5.579, 2.285], [6.692, 3.649, 8.581], [5.334, 2.444, 3.622], [2.756, 3.501, 8.825], [4.646, 3.633, 0.442], [1.001, 10.867, 3.921], [3.422, 8.828, 4.074], [6.823, 8.343, 10.712], [6.673, 5.668, 5.486], [3.709, 1.134, 6.76], [9.373, 4.084, 6.537], [5.765, 0.525, 9.325], [0.153, 8.234, 0.056], [9.18, 10.584, 1.016], [0.998, 5.131, 10.869], [8.923, 7.629, 3.098], [7.741, 2.751, 0.788], [1.227, 3.101, 5.402], [1.822, 2.452, 1.809], [9.932, 4.705, 2.794], [0.725, 7.191, 5.088], [10.202, 2.422, 9.343], [8.91, 9.561, 5.588], [0.779, 5.999, 7.976], [0.369, 0.541, 7.252], [3.459, 8.083, 0.165]], "O": [[1.366, 8.886, 4.094], [1.865, 1.035, 5.874], [6.843, 7.573, 1.97], [8.971, 2.885, 2.456], [6.817, 1.715, 7.702], [2.59, 3.496, 10.964], [6.21, 3.421, 2.058], [6.193, 2.3, 10.408], [9.451, 0.529, 8.163], [10.323, 0.148, 5.374], [7.144, 10.532, 6.216], [3.035, 6.693, 4.201], [0.929, 1.252, 9.218], [7.209, 4.962, 0.406], [8.376, 6.964, 10.015], [9.176, 1.515, 10.949], [0.6, 4.044, 9.131], [5.155, 7.072, 10.609], [5.254, 4.596, 4.39], [1.874, 9.315, 10.714], [2.039, 10.207, 8.02], [2.075, 0.612, 0.913], [3.08, 10.914, 3.563], [1.297, 7.883, 7.068], [0.153, 6.707, 9.775], [6.71, 5.728, 8.363], [10.743, 2.659, 7.092], [3.894, 2.21, 2.054], [8.11, 9.52, 3.647], [0.755, 1.953, 3.589], [0.319, 6.209, 3.289], [4.15, 5.325, 1.736], [10.132, 0.2, 2.71], [4.328, 10.657, 10.724], [4.304, 9.046, 1.966], [3.171, 3.338, 6.647], [5.73, 0.423, 2.717], [1.388, 5.298, 6.045], [4.822, 4.295, 9.345], [9.655, 5.996, 7.302], [9.086, 8.953, 7.762], [4.917, 10.635, 7.595], [9.94, 9.8, 10.147], [7.154, 9.984, 0.965], [3.61, 8.821, 6.279], [1.928, 6.816, 0.978], [5.388, 1.539, 5.494], [7.248, 7.606, 6.069], [8.69, 4.11, 9.516], [2.585, 4.028, 3.962], [10.176, 3.633, 4.681], [3.617, 1.536, 8.88], [7.437, 10.208, 9.446], [9.831, 8.567, 1.531], [7.365, 4.021, 6.497], [2.741, 5.626, 8.779], [0.896, 4.257, 1.804], [4.733, 6.136, 6.621], [7.929, 1.739, 5.039], [8.023, 5.703, 3.592], [6.2, 8.168, 8.363], [5.451, 8.886, 4.518], [9.776, 5.325, 0.686], [9.777, 7.816, 5.002], [3.478, 8.1, 8.787]], "Si": [[8.961, 10.167, 8.898], [8.558, 5.404, 10.606], [2.601, 8.725, 7.572], [6.883, 1.178, 6.148]], "Sn": [[5.685, 9.049, 6.58], [4.722, 6.347, 8.701], [2.275, 5.632, 2.631], [3.939, 0.146, 1.754], [9.621, 1.708, 3.937], [2.402, 0.122, 9.919], [8.078, 7.149, 7.923], [3.492, 5.069, 5.487], [6.344, 9.459, 2.775]]}}, "run_times": ["r²SCAN response to a field in our DFT code, 4 runs (101 to 104 atoms): 27 to 31 s each on one H100."]}